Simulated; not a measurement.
{"formula": "SrGeO3", "space_group": "P-1", "property": "point defect", "of": {"defect": "interstitial Ge"}, "method": {"name": "r²SCAN supercell at one k-point, searched from several starting structures in PBEsol, relaxed in VASP, given its energies by single points in our DFT code, corrected for its size, and set against HSE06's band edges", "program": "VASP 6.6.1 for the supercells' structures, with our DFT code for their energies, our DFT code for the band edges and the permittivity, and pydefect 0.10.1 for the correction", "known_error": "This sort of defect wasn't checked systematically, but donors' levels deeper than 0.1 eV were 0.4 eV from measured ones on average, and anion vacancies' 0.6 eV; formation energies were 0.5 eV off for Schottky and Frenkel pairs, nearly all in halides, and a like calculation of neutral oxygen vacancies was 0.8 eV off. All those tests but the oxygen vacancies' had VASP's energies for the supercells, and not our DFT code's. The cells weren't relaxed again in our DFT code, which would usually change the energies only slightly. A capture's relaxation and emission peak are more sensitive to that."}, "notes": ["Charges from +4 to 0 were calculated, in a supercell of 120 atoms whose images lie 11.7 Å apart. There, at one mean-value k-point, away from Γ, VASP relaxed 19 defect structures with PBEsol, and then, with r²SCAN, the best at each charge that the defect held. A relaxation stops, often at its first step in the second functional, once it is predicted to gain under 4 meV more in the first or 8 meV in the second, and that gain is counted. One that runs out of steps may have up to 50 meV left. The size correction (after Kumagai and Oba) uses a static permittivity of 8.2 to 10.4 by axis.", "The remaining notes are on the crystal's structure and ground state.", "The gap in r²SCAN is typically 20 to 30% too narrow, by our tests."], "caution": "Some of these results are doubtful; see the notes after them.", "values": {"host_band_gap_eV": 5.25, "stable_charges": [4, 2, 0], "further_charges_may_be_stable": true, "transition_levels": [{"charges": "+4/+2", "above_valence_band_eV": 1.77, "below_conduction_band_eV": 3.47}, {"charges": "+2/0", "above_valence_band_eV": 3.59, "below_conduction_band_eV": 1.66}], "formation_energy_with_fermi_level_at_valence_band_top_eV": {"+4": -6.98, "+3": -5.08, "+2": -3.43, "+1": 0.72, "0": 3.76}, "formation_energy_with_fermi_level_in_mid_gap_eV": 1.82, "growth_for_these_energies": {"favours_the_defect": "most", "chemical_potentials_from_elements_at_0_K_eV": {"Ge": 0.0}, "in_equilibrium_with": ["elemental Ge"]}, "opposite_growth": {"chemical_potentials_from_elements_at_0_K_eV": {"Ge": -3.79}, "in_equilibrium_with": ["O₂ gas at 1000 K and 1 bar", "solid Sr₂GeO₄ from the Materials Project"], "adds_to_formation_energy_eV": 3.79}, "capture_of_a_carrier": {"charge_before": 4, "captures": "electron", "zero_phonon_line_eV": 3.36, "relaxation_energy_eV": 1.72, "mean_phonon_energy_meV": 36, "huang_rhys_factor": 47.7, "classical_barrier_to_nonradiative_capture_eV": 0.39, "emission_peak_if_radiative_eV": 1.64, "emission_width_at_300_K_eV": 0.76}}, "structure": {"cell": {"a": 8.664, "b": 9.956, "c": 11.178, "alpha": 73.93, "beta": 89.95, "gamma": 77.87}, "sites": [["Sr", "2i", 0.0681, 0.1484, 0.1562], ["Sr", "2i", 0.1011, 0.1488, 0.5155], ["Sr", "2i", 0.2483, 0.4979, 0.0105], ["Sr", "2i", 0.2486, 0.5023, 0.5087], ["Sr", "2i", 0.4153, 0.8501, 0.3371], ["Sr", "2i", 0.4237, 0.8425, 0.9858], ["Ge", "2i", 0.0032, 0.4952, 0.7507], ["Ge", "2i", 0.1056, 0.7909, 0.2165], ["Ge", "2i", 0.2406, 0.2034, 0.861], ["Ge", "2i", 0.2546, 0.7949, 0.7108], ["Ge", "2i", 0.4, 0.2037, 0.359], ["Ge", "2i", 0.4972, 0.5068, 0.7487], ["O", "2i", 0.0037, 0.5866, 0.86], ["O", "2i", 0.0426, 0.4141, 0.4035], ["O", "2i", 0.0774, 0.8963, 0.635], ["O", "2i", 0.0903, 0.1094, 0.8434], ["O", "2i", 0.1234, 0.6265, 0.178], ["O", "2i", 0.1308, 0.7631, 0.3757], ["O", "2i", 0.1849, 0.3684, 0.7403], ["O", "2i", 0.2308, 0.8965, 0.1409], ["O", "2i", 0.2436, 0.76, 0.8708], ["O", "2i", 0.2507, 0.2393, 0.0035], ["O", "2i", 0.2732, 0.1024, 0.3294], ["O", "2i", 0.3148, 0.6288, 0.6745], ["O", "2i", 0.3675, 0.2398, 0.5009], ["O", "2i", 0.3836, 0.3672, 0.2382], ["O", "2i", 0.4015, 0.8937, 0.6467], ["O", "2i", 0.42, 0.0971, 0.8444], ["O", "2i", 0.4539, 0.5865, 0.3588], ["O", "2i", 0.4949, 0.4154, 0.903]], "relaxed_in": "r²SCAN", "starting_structure": "a measured one from the Crystallography Open Database"}, "ground_state": {"method": "r²SCAN", "program": "our DFT code", "energy_above_hull_meV_per_atom": 0, "magnetic_order": "none"}, "notes_on_the_results": {"notes": ["Aligned by the mean electrostatic potential, HSE06's valence-band top lies 0.80 eV below r²SCAN's, and its conduction-band bottom 0.31 eV above r²SCAN's, whose gap is 4.14 eV with the supercell's settings. Unless it is said below, a deep level stays put while those edges move, so its depth changes by that edge's shift.", "The formation energies and levels are from single points in our DFT code with r²SCAN, at the same k-point, on the structures that VASP relaxed: the perfect cell's and the defect's at charges of +4, +3, +2, +1 and 0. The elements' energies are our DFT code's too, as the chemical potentials are. The structures, the spins, the orbitals that decide which states count and the relaxation that follows a capture are VASP's. So are r²SCAN's own gap and band edges above, and the energy by which the perfect crystal traps a carrier, which therefore compares only roughly with the energies here.", "The level (+4/+2) takes more than one electron at once (negative U), and there the charge +3 lies 0.12 eV higher. The level (+2/0) takes more than one electron at once (negative U), and there the charge +1 lies 0.56 eV higher.", "At a charge of +2, it has 3 O at 1.90 to 2.01 Å, and one Sr atom has moved 1.4 Å away from it. At a charge of +4, it has 4 O at 1.75 to 1.82 Å, and 2 Sr atoms have moved 1.2 to 1.3 Å away from it. At a charge of 0, it has 2 O at 1.80 to 2.08 Å, and one O atom has moved 1.9 Å off its site.", "At a charge of +4 the defect can capture an electron from the conduction-band bottom, which frees 3.36 eV. The atoms then move, by 7.2 amu^½ Å in mass-weighted distance, and give 1.72 eV to phonons, so the emission peaks at 1.64 eV. Of that relaxation, 0.38 eV is the correction for the cell's size, mostly for the ions' polarisation beyond it. The motion and its forces are only those within the cell. By the forces that set off that motion, the phonons' mean energy is 36 meV, and so the Huang–Rhys factor is 48. That makes the band 0.59 eV wide at half its height in the cold, and 0.76 eV at 300 K. The two states' parabolas cross 0.39 eV up, which is the classical barrier to capture without light. Any error in HSE06's gap passes into these energies. This capture is at the level (+4/+3), 1.89 eV above the valence-band top and 3.36 eV below the conduction-band bottom. That isn't among the levels above, since the state at a charge of +3 misses being stable by 0.12 eV where it comes nearest. In that state, with one unpaired electron and 76% of the atoms' spin on one Ge and two O, it has 4 O at 1.86 to 2.01 Å, and one Sr atom has moved 1.4 Å away from it. Stiff modes rule the phonons' mean energy, so the Huang–Rhys factor is a lower bound. The electron is taken from its band's edge, though by this method it first traps itself in this crystal, by 0.40 eV, which would lower the zero-phonon line by as much. In our tests in GaN, this method's emission peaks were 0.15 to 0.9 eV too low.", "No run was made at a negative charge, since the search stops where PBEsol shows no level of the defect's own for more electrons, so such a state isn't ruled out.", "O₂ is taken as no richer than at 1000 K and 1 bar, and all else is at 0 K. With the Fermi level less than 1.74 eV above the valence-band top its energy is below zero, so it would form until it had pushed the Fermi level back.", "The size correction reaches 3.2 eV, so the energy at a charge of +4 and +3 is less sure. Each charge's spin was chosen at a k-point that splits degenerate levels, and in PBEsol unless another came close there, so a higher one may be the true one. Only its likeliest places were calculated, so a lower one may have been missed. Only the nearest neighbours are listed, so longer bonds may be left out. HSE06 often makes so wide a gap too narrow, by a few tenths of an eV or, in the widest, by over 2 eV, so levels may lie further from one edge or both than is given, and one just inside the true gap may be missed. The edges' error also passes into the formation energies of charged states, and of those with a shallow or localised carrier."]}, "run_times": {"this_property": ["Our DFT code, r²SCAN single point (60 atoms, 12 k-points): 23 s on 4 vCPUs (Intel Xeon 6975P-C).", "Our DFT code, HSE06 single point with band energies (60 atoms, 8 k-points, bands at 1 k-point): 7.6 min on 32 vCPUs (Intel Xeon).", "Our DFT code, r²SCAN single point with band energies (60 atoms, 24 k-points, bands at 4 k-points): 90 s on 4 vCPUs (Intel Xeon 6975P-C).", "Our DFT code, r²SCAN DFPT Γ-point phonons, permittivity and Born charges with their ground state (60 atoms, 12 k-points, further k-points of its own for the field's response): 6.8 min on 16 vCPUs (AMD EPYC).", "pydefect, finite-size charge corrections, 20 runs: 2 to 3 s each on 4 vCPUs, summing to 45 s.", "Our DFT code, r²SCAN single point, 6 runs (1 k-point): from 54 s (121 atoms, charged cell) to 9.7 min (121 atoms, spin-polarised, charged cell) on 4 vCPUs (Intel Xeon), summing to 17 min.", "Its runs, timed or not, include those on the perfect crystal, and any on an element, but not those behind its hull of competing phases."]}}